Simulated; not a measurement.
{"formula": "Ag2NiF4", "space_group": "Pbam", "property": "electronic permittivity and Born charges", "method": {"name": "HSE06 perturbation theory, with the ions held, on the structure from r²SCAN+U (U = 2.4 eV on Ni), in its magnetic order", "program": "dft", "known_error": "In our tests of HSE06 on 15 magnetic insulators, beside four in which it gave no value or didn't finish, the electronic permittivity was typically 6% from the measured one, and no crystal's mean error was much over 10%, except in two compounds of Eu, whose values were 20 and 51% too high."}, "notes": ["The indices and the reflectance, at normal incidence, hold well below the gap and above the vibrations, and the polarisability is by Clausius and Mossotti's relation. A single permittivity is a mean over directions, and the single index and the reflectance follow from the mean electronic permittivity. The principal indices are listed lowest first, and the birefringence is their spread.", "Tensors have x along a and y in the plane of a and b, and a Born tensor is that of the atom at its site's listed position, with a row for each direction of the field. An element's sites are numbered in the structure's order.", "The structure's stability wasn't tested in HSE06.", "The remaining notes are on the crystal's structure and ground state.", "In our tests on five chlorides and bromides, the gap in r²SCAN with a U was up to 1.5 eV too narrow. We have tested no fluoride, whose gap may be several eV too narrow.", "r²SCAN+U can choose the wrong magnetic order, or give one to a crystal that really has none."], "caution": "Some of these results are doubtful; see the notes after them.", "values": {"electronic_permittivity": 3.0, "refractive_index": 1.73, "principal_refractive_indices": [1.725, 1.731, 1.74], "birefringence": 0.015, "reflectance_below_the_gap": 0.072, "electronic_polarisability_Å3_per_formula_unit": 8.62, "electronic_permittivity_tensor": [[3.0, 0, 0], [0, 2.98, 0], [0, 0, 3.03]], "born_charges_e": [{"site": "Ag", "mean": 1.38, "tensor": [[1.72, 0.08, 0], [0.06, 1.27, 0], [0, 0, 1.16]]}, {"site": "Ni", "mean": 2.13, "tensor": [[2.0, -0.17, 0], [-0.2, 2.08, 0], [0, 0, 2.31]]}, {"site": "F1", "mean": -1.2, "tensor": [[-1.4, -0.12, 0], [-0.1, -1.01, 0], [0, 0, -1.18]]}, {"site": "F2", "mean": -1.25, "tensor": [[-1.32, 0.01, 0], [-0.08, -1.3, 0], [0, 0, -1.13]]}]}, "structure": {"cell": {"a": 6.213, "b": 9.48, "c": 3.064}, "sites": [["Ag", "4g", 0.0433, 0.3444, 0], ["Ni", "2b", 0, 0, 0.5], ["F", "4g", 0.1891, 0.0647, 0], ["F", "4h", 0.1548, 0.8177, 0.5]], "relaxed_in": "r²SCAN+U (U = 2.4 eV on Ni)", "starting_structure": "a calculated one from the Alexandria database"}, "ground_state": {"method": "r²SCAN+U", "program": "dft", "energy_above_hull_meV_per_atom": 0, "magnetic_order": "antiferromagnetic", "kind_of_order_is_decided_in_this_method": false}, "notes_on_the_results": {"notes": ["Where the gap without exact exchange is narrow or closed, as it is here, HSE06's electronic permittivity can be far off.", "The remaining notes are on the crystal's structure and ground state.", "The magnetic order is undecided, since the lowest states are too close to rank with confidence."]}, "run_times": {"this_property": ["HSE06 single point (14 atoms, 24 k-points, spin-polarised): 30 s on 16 vCPUs (AMD EPYC).", "HSE06 DFPT permittivity and Born charges with their ground state (14 atoms, 24 k-points, further k-points of its own for the field's response, spin-polarised): 8.8 min on 16 vCPUs (AMD EPYC).", "Together these used 2.5 vCPU-hours."]}}